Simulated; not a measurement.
{"material": "Ge₀.₉₀₆₂₅Sn₀.₀₉₃₇₅/Si₀.₅₉₃₇₅Ge₀.₃₄₃₇₅Sn₀.₀₆₂₅ on Ge(001)", "family": "junctions of silicon, germanium and tin", "design": {"substrate": "Ge", "face": "001", "first": "Ge0.90625Sn0.09375", "second": "Si0.59375Ge0.34375Sn0.0625"}, "junction": "Ge₀.₉₀₆₂₅Sn₀.₀₉₃₇₅/Si₀.₅₉₃₇₅Ge₀.₃₄₃₇₅Sn₀.₀₆₂₅ on Ge(001)", "substrate": "Ge", "face": "001", "method": "VASP. Each layer is strained to the substrate's lattice and relaxed in r²SCAN+rVV10. Its band edges are HSE06's, plus the shift that spin–orbit coupling gives the valence edge in r²SCAN. A superlattice of the two, relaxed in r²SCAN, lines them up. An alloy's conduction edge is the centre of its lowest unfolded valley. Its valence edge comes from the centre of its cell's three top levels, split again by the standard three-band formula, with its parents' calculated splitting under this strain and the cell's own strength of spin–orbit coupling.", "check_against_measurements": {"summary": "Against 19 measured junctions on (001), the barrier for holes missed by 0.10 eV on average, which passed narrowly. Most were measured by only one laboratory each, 17 have pure silicon as one side, and only three differ in tin, by up to 10%. The four barriers for electrons all join silicon to alloys with at most 35% germanium, so those in germanium-rich or tin alloys are unchecked, as are junctions of germanium with its tin alloys, the (110) face and the gaps.", "properties": {"barrier for holes": {"bar": "met", "least_change_taken_as_resolved": "0.2 eV"}, "barrier for electrons": {"bar": "missed, with only four measured junctions against the six needed, though those were 0.05 eV off on average", "least_change_taken_as_resolved": "0.2 eV"}}}, "limits": "The atoms are at rest and the interfaces abrupt. Each layer is taken as coherent and uniform, whether or not it could be grown so. This method's gaps are mostly too small, by up to about 0.3 eV in cubic III–V compounds, 0.5 in cubic II–VI ones and 0.9 in ZnO, so it can close a narrow gap that is really open. Against the centre of the top levels in cells of 256 atoms, in r²SCAN without spin–orbit coupling, an alloy's valence edge was mostly within 0.04 eV, but up to 0.12 too low in alloys of very unlike anions, whose highest, partly localised level lay up to 0.18 above it. The small cell also mixes the valleys, so the conduction edge can lie 0.3 eV above the cell's lowest level, and is then uncertain by about 0.1.", "definition": "A barrier is the step in energy that a carrier meets in passing from the first layer into the second, as the mean of the superlattice's two interfaces. For electrons it is the second layer's conduction edge less the first's, and for holes the first layer's valence edge less the second's.", "barriers_eV": {"HSE06": {"electrons": -0.285, "holes": 0.454}, "HSE06 with spin–orbit coupling": {"electrons": -0.285, "holes": 0.541}}, "alignment_as_calculated": "of type II, with electrons in the second layer and holes in the first, whose edges lie 0.17 eV apart (within the method's error of touching)", "first_layer": {"material": "Ge0.90625Sn0.09375", "cell": "one special quasirandom structure of 32 atoms", "unstrained_a_by_Vegards_law_A": 5.733, "mean_strain_in_plane_percent": -1.45, "strain_along_growth_axis_percent": 1.27, "mean_tensile_stress_in_plane_GPa": -2.1, "mean_bond_lengths_A": {"Ge–Ge": 2.448, "Ge–Sn": 2.568, "Sn–Sn": 2.7}, "band_gap_eV": {"HSE06": 0.573, "HSE06 with spin–orbit coupling": 0.459}, "HSE06_valleys_above_conduction_edge_eV": {"L": [0.03, 0.0, 0.01, 0.01], "Γ": [0.01], "Δ": [0.21, 0.21, 0.43], "X": [0.38, 0.34, 0.55]}, "splitting_of_top_two_valence_bands_from_its_parents_under_this_strain_eV": 0.112, "small_cells_own_highest_level_above_the_valence_edge_eV": 0.022, "structure_before_relaxing": {"cell_A": [[7.99, 0.0, 0.0], [0.0, 7.99, 0.0], [0.0, 0.0, 11.624]], "symbols": ["Ge", "Ge", "Ge", "Ge", "Ge", "Ge", "Ge", "Ge", "Ge", "Ge", "Ge", "Ge", "Ge", "Ge", "Ge", "Ge", "Ge", "Ge", "Ge", "Ge", "Ge", "Ge", "Sn", "Ge", "Ge", "Ge", "Ge", "Ge", "Ge", "Sn", "Ge", "Sn"], "positions_A": [[0.0, 0.0, 0.727], [1.998, 0.0, 2.18], [1.998, 1.998, 3.633], [0.0, 1.998, 5.086], [0.0, 0.0, 6.539], [1.998, 0.0, 7.992], [1.998, 1.998, 9.445], [0.0, 1.998, 10.898], [0.0, 3.995, 0.727], [1.998, 3.995, 2.18], [1.998, 5.993, 3.633], [0.0, 5.993, 5.086], [0.0, 3.995, 6.539], [1.998, 3.995, 7.992], [1.998, 5.993, 9.445], [0.0, 5.993, 10.898], [3.995, 0.0, 0.727], [5.993, 0.0, 2.18], [5.993, 1.998, 3.633], [3.995, 1.998, 5.086], [3.995, 0.0, 6.539], [5.993, 0.0, 7.992], [5.993, 1.998, 9.445], [3.995, 1.998, 10.898], [3.995, 3.995, 0.727], [5.993, 3.995, 2.18], [5.993, 5.993, 3.633], [3.995, 5.993, 5.086], [3.995, 3.995, 6.539], [5.993, 3.995, 7.992], [5.993, 5.993, 9.445], [3.995, 5.993, 10.898]]}, "structure_after_relaxing": {"cell_A": [[7.99, 0.0, 0.0], [0.0, 7.99, 0.0], [0.0, 0.0, 11.611]], "symbols": ["Ge", "Ge", "Ge", "Ge", "Ge", "Ge", "Ge", "Ge", "Ge", "Ge", "Ge", "Ge", "Ge", "Ge", "Ge", "Ge", "Ge", "Ge", "Ge", "Ge", "Ge", "Ge", "Sn", "Ge", "Ge", "Ge", "Ge", "Ge", "Ge", "Sn", "Ge", "Sn"], "positions_A": [[0.034, -0.014, 0.767], [1.982, -0.003, 2.222], [1.981, 1.98, 3.624], [0.018, 1.978, 5.052], [0.019, 0.001, 6.487], [1.981, 0.016, 7.964], [1.992, 1.996, 9.448], [0.098, 1.989, 10.991], [0.018, 4.016, 0.749], [1.982, 3.998, 2.224], [1.996, 6.009, 3.609], [0.031, 6.006, 5.037], [0.1, 3.988, 6.407], [1.977, 3.974, 7.952], [1.918, 5.988, 9.347], [0.026, 6.012, 10.893], [3.966, 0.062, 0.85], [6.01, 0.014, 2.203], [6.01, 1.996, 3.65], [3.977, 1.978, 5.053], [3.978, -0.017, 6.511], [6.011, -0.051, 7.885], [5.983, 1.92, 9.528], [3.885, 1.984, 11.004], [3.98, 3.933, 0.831], [6.01, 3.98, 2.203], [5.993, 5.992, 3.631], [3.962, 6.007, 5.036], [3.887, 4.004, 6.428], [6.003, 4.058, 7.879], [6.089, 6.085, 9.421], [3.986, 6.006, 10.897]]}}, "second_layer": {"material": "Si0.59375Ge0.34375Sn0.0625", "cell": "one special quasirandom structure of 32 atoms", "unstrained_a_by_Vegards_law_A": 5.576, "mean_strain_in_plane_percent": 1.33, "strain_along_growth_axis_percent": -1.26, "mean_tensile_stress_in_plane_GPa": 2.2, "mean_bond_lengths_A": {"Ge–Ge": 2.465, "Ge–Sn": 2.586, "Si–Ge": 2.417, "Si–Si": 2.378, "Si–Sn": 2.552}, "band_gap_eV": {"HSE06": 0.741, "HSE06 with spin–orbit coupling": 0.714}, "HSE06_valleys_above_conduction_edge_eV": {"Δ": [0.29, 0.28, 0.0], "X": [0.38, 0.36, 0.12], "L": [0.56, 0.57, 0.53, 0.57], "Γ": [1.46]}, "splitting_of_top_two_valence_bands_from_its_parents_under_this_strain_eV": 0.138, "small_cells_own_highest_level_above_the_valence_edge_eV": -0.027, "structure_before_relaxing": {"cell_A": [[7.99, 0.0, 0.0], [0.0, 7.99, 0.0], [0.0, 0.0, 11.015]], "symbols": ["Si", "Si", "Ge", "Ge", "Sn", "Si", "Ge", "Sn", "Si", "Ge", "Si", "Si", "Si", "Ge", "Ge", "Si", "Ge", "Si", "Si", "Si", "Ge", "Si", "Ge", "Si", "Si", "Si", "Si", "Si", "Ge", "Ge", "Si", "Si"], "positions_A": [[0.0, 0.0, 0.688], [1.998, 0.0, 2.065], [1.998, 1.998, 3.442], [0.0, 1.998, 4.819], [0.0, 0.0, 6.196], [1.998, 0.0, 7.573], [1.998, 1.998, 8.949], [0.0, 1.998, 10.326], [0.0, 3.995, 0.688], [1.998, 3.995, 2.065], [1.998, 5.993, 3.442], [0.0, 5.993, 4.819], [0.0, 3.995, 6.196], [1.998, 3.995, 7.573], [1.998, 5.993, 8.949], [0.0, 5.993, 10.326], [3.995, 0.0, 0.688], [5.993, 0.0, 2.065], [5.993, 1.998, 3.442], [3.995, 1.998, 4.819], [3.995, 0.0, 6.196], [5.993, 0.0, 7.573], [5.993, 1.998, 8.949], [3.995, 1.998, 10.326], [3.995, 3.995, 0.688], [5.993, 3.995, 2.065], [5.993, 5.993, 3.442], [3.995, 5.993, 4.819], [3.995, 3.995, 6.196], [5.993, 3.995, 7.573], [5.993, 5.993, 8.949], [3.995, 5.993, 10.326]]}, "structure_after_relaxing": {"cell_A": [[7.99, 0.0, 0.0], [0.0, 7.99, 0.0], [0.0, 0.0, 11.012]], "symbols": ["Si", "Si", "Ge", "Ge", "Sn", "Si", "Ge", "Sn", "Si", "Ge", "Si", "Si", "Si", "Ge", "Ge", "Si", "Ge", "Si", "Si", "Si", "Ge", "Si", "Ge", "Si", "Si", "Si", "Si", "Si", "Ge", "Ge", "Si", "Si"], "positions_A": [[-0.009, -0.125, 0.809], [1.988, -0.056, 2.089], [2.025, 1.988, 3.403], [-0.037, 2.1, 4.742], [-0.009, -0.03, 6.219], [2.117, -0.018, 7.626], [2.124, 1.999, 8.907], [-0.001, 1.982, 10.379], [-0.035, 4.115, 0.768], [2.032, 4.047, 2.035], [2.022, 5.995, 3.449], [-0.004, 5.891, 4.712], [-0.008, 4.03, 6.151], [1.993, 4.022, 7.516], [2.014, 6.0, 9.011], [-0.035, 6.004, 10.365], [4.003, -0.014, 0.707], [6.001, -0.025, 2.114], [5.962, 2.014, 3.383], [4.028, 1.987, 4.781], [4.009, -0.031, 6.162], [5.877, -0.048, 7.653], [5.872, 1.994, 8.901], [4.002, 2.034, 10.371], [4.029, 4.007, 0.673], [5.957, 4.018, 2.064], [5.965, 5.973, 3.429], [3.999, 5.999, 4.758], [4.004, 4.019, 6.107], [5.999, 4.051, 7.544], [5.974, 6.004, 9.005], [4.028, 5.957, 10.354]]}}, "superlattice_before_relaxing": {"cell_A": [[7.99, 0.0, 0.0], [0.0, 7.99, 0.0], [0.0, 0.0, 33.934]], "symbols": ["Ge", "Ge", "Ge", "Ge", "Ge", "Ge", "Ge", "Ge", "Ge", "Ge", "Ge", "Ge", "Ge", "Ge", "Ge", "Ge", "Ge", "Ge", "Ge", "Ge", "Ge", "Ge", "Sn", "Ge", "Ge", "Ge", "Ge", "Ge", "Ge", "Sn", "Ge", "Sn", "Ge", "Ge", "Ge", "Ge", "Ge", "Ge", "Ge", "Ge", "Ge", "Ge", "Ge", "Ge", "Ge", "Ge", "Ge", "Ge", "Si", "Si", "Ge", "Ge", "Sn", "Si", "Ge", "Sn", "Si", "Ge", "Si", "Si", "Si", "Ge", "Ge", "Si", "Ge", "Si", "Si", "Si", "Ge", "Si", "Ge", "Si", "Si", "Si", "Si", "Si", "Ge", "Ge", "Si", "Si", "Si", "Si", "Ge", "Ge", "Si", "Ge", "Si", "Si", "Ge", "Si", "Si", "Si", "Si", "Si", "Si", "Si"], "positions_A": [[0.034, 7.976, 0.767], [1.982, 7.987, 2.222], [1.981, 1.98, 3.624], [0.018, 1.978, 5.052], [0.019, 0.001, 6.487], [1.981, 0.016, 7.964], [1.992, 1.996, 9.448], [0.098, 1.989, 10.991], [0.018, 4.016, 0.749], [1.982, 3.998, 2.224], [1.996, 6.009, 3.609], [0.031, 6.006, 5.037], [0.1, 3.988, 6.407], [1.977, 3.974, 7.952], [1.918, 5.988, 9.347], [0.026, 6.012, 10.893], [3.966, 0.062, 0.85], [6.01, 0.014, 2.203], [6.01, 1.996, 3.65], [3.977, 1.978, 5.053], [3.978, 7.974, 6.511], [6.011, 7.939, 7.885], [5.983, 1.92, 9.528], [3.885, 1.984, 11.004], [3.98, 3.933, 0.831], [6.01, 3.98, 2.203], [5.993, 5.992, 3.631], [3.962, 6.007, 5.036], [3.887, 4.004, 6.428], [6.003, 4.058, 7.879], [6.089, 6.085, 9.421], [3.986, 6.006, 10.897], [0.034, 7.976, 12.378], [1.982, 7.987, 13.833], [1.981, 1.98, 15.235], [0.018, 1.978, 16.663], [0.018, 4.016, 12.36], [1.982, 3.998, 13.836], [1.996, 6.009, 15.22], [0.031, 6.006, 16.648], [3.966, 0.062, 12.461], [6.01, 0.014, 13.814], [6.01, 1.996, 15.261], [3.977, 1.978, 16.664], [3.98, 3.933, 12.442], [6.01, 3.98, 13.815], [5.993, 5.992, 15.242], [3.962, 6.007, 16.647], [7.982, 7.865, 18.226], [1.988, 7.934, 19.506], [2.025, 1.988, 20.82], [7.954, 2.1, 22.158], [7.982, 7.96, 23.635], [2.117, 7.973, 25.043], [2.124, 1.999, 26.324], [7.989, 1.982, 27.796], [7.955, 4.115, 18.185], [2.032, 4.047, 19.452], [2.022, 5.995, 20.866], [7.986, 5.891, 22.129], [7.983, 4.03, 23.568], [1.993, 4.022, 24.932], [2.014, 6.0, 26.428], [7.955, 6.004, 27.782], [4.003, 7.977, 18.123], [6.001, 7.966, 19.531], [5.962, 2.014, 20.8], [4.028, 1.987, 22.198], [4.009, 7.959, 23.579], [5.877, 7.943, 25.07], [5.872, 1.994, 26.318], [4.002, 2.034, 27.788], [4.029, 4.007, 18.09], [5.957, 4.018, 19.481], [5.965, 5.973, 20.845], [3.999, 5.999, 22.175], [4.004, 4.019, 23.524], [5.999, 4.051, 24.961], [5.974, 6.004, 26.422], [4.028, 5.957, 27.771], [7.982, 7.865, 29.238], [1.988, 7.934, 30.518], [2.025, 1.988, 31.831], [7.954, 2.1, 33.17], [7.955, 4.115, 29.197], [2.032, 4.047, 30.464], [2.022, 5.995, 31.877], [7.986, 5.891, 33.141], [4.003, 7.977, 29.135], [6.001, 7.966, 30.543], [5.962, 2.014, 31.812], [4.028, 1.987, 33.209], [4.029, 4.007, 29.102], [5.957, 4.018, 30.493], [5.965, 5.973, 31.857], [3.999, 5.999, 33.187]]}, "superlattice_after_relaxing": {"cell_A": [[7.99, 0.0, 0.0], [0.0, 7.99, 0.0], [0.0, 0.0, 33.934]], "symbols": ["Ge", "Ge", "Ge", "Ge", "Ge", "Ge", "Ge", "Ge", "Ge", "Ge", "Ge", "Ge", "Ge", "Ge", "Ge", "Ge", "Ge", "Ge", "Ge", "Ge", "Ge", "Ge", "Sn", "Ge", "Ge", "Ge", "Ge", "Ge", "Ge", "Sn", "Ge", "Sn", "Ge", "Ge", "Ge", "Ge", "Ge", "Ge", "Ge", "Ge", "Ge", "Ge", "Ge", "Ge", "Ge", "Ge", "Ge", "Ge", "Si", "Si", "Ge", "Ge", "Sn", "Si", "Ge", "Sn", "Si", "Ge", "Si", "Si", "Si", "Ge", "Ge", "Si", "Ge", "Si", "Si", "Si", "Ge", "Si", "Ge", "Si", "Si", "Si", "Si", "Si", "Ge", "Ge", "Si", "Si", "Si", "Si", "Ge", "Ge", "Si", "Ge", "Si", "Si", "Ge", "Si", "Si", "Si", "Si", "Si", "Si", "Si"], "positions_A": [[-0.026, 7.963, 0.711], [2.005, 7.997, 2.082], [2.006, 1.969, 3.539], [0.024, 1.975, 4.975], [0.023, 0.008, 6.446], [1.979, 0.017, 7.946], [1.99, 1.995, 9.441], [0.104, 1.983, 10.997], [-0.01, 4.025, 0.726], [2.007, 3.988, 2.132], [2.005, 6.02, 3.515], [0.046, 6.01, 4.985], [0.105, 3.982, 6.36], [1.972, 3.97, 7.932], [1.918, 5.987, 9.335], [0.031, 6.015, 10.896], [4.022, 0.007, 0.688], [5.985, -0.01, 2.172], [5.985, 1.997, 3.591], [3.971, 1.976, 5.019], [3.973, 7.974, 6.487], [6.013, 7.943, 7.864], [5.978, 1.919, 9.532], [3.872, 1.979, 11.022], [4.006, 3.987, 0.698], [5.984, 4.003, 2.166], [5.981, 5.99, 3.617], [3.943, 6.01, 5.003], [3.88, 4.004, 6.401], [6.006, 4.055, 7.856], [6.089, 6.087, 9.415], [3.98, 6.007, 10.908], [0.051, 7.973, 12.403], [1.97, 7.98, 13.927], [1.964, 2.009, 15.315], [-0.011, 1.994, 16.769], [0.022, 4.016, 12.366], [1.968, 4.004, 13.876], [1.982, 5.979, 15.329], [-0.029, 5.99, 16.742], [3.943, 0.057, 12.502], [6.016, 0.018, 13.819], [6.027, 1.989, 15.282], [4.006, 2.012, 16.691], [3.972, 3.932, 12.469], [6.019, 3.973, 13.827], [6.005, 5.996, 15.237], [4.021, 5.972, 16.687], [7.979, 7.983, 18.136], [1.969, 7.959, 19.466], [2.032, 1.987, 20.815], [7.954, 2.1, 22.156], [7.983, 7.957, 23.639], [2.123, 7.969, 25.052], [2.13, 2.002, 26.338], [7.992, 1.982, 27.822], [7.95, 3.996, 18.119], [2.025, 4.021, 19.407], [2.0, 5.994, 20.81], [7.988, 5.891, 22.116], [7.984, 4.033, 23.566], [1.996, 4.027, 24.934], [2.018, 5.998, 26.447], [7.957, 6.006, 27.808], [4.004, 7.981, 18.122], [6.019, 7.988, 19.494], [5.958, 2.012, 20.797], [4.03, 1.984, 22.199], [4.011, 7.948, 23.57], [5.874, 7.938, 25.081], [5.87, 1.997, 26.335], [4.003, 2.044, 27.822], [4.036, 3.998, 18.057], [5.965, 3.992, 19.446], [5.99, 5.973, 20.796], [3.999, 6.001, 22.122], [4.006, 4.03, 23.508], [5.998, 4.058, 24.965], [5.973, 6.002, 26.444], [4.029, 5.95, 27.805], [7.984, 7.862, 29.276], [1.998, 7.93, 30.558], [2.017, 1.974, 31.884], [7.951, 2.002, 33.256], [7.958, 4.12, 29.23], [2.013, 4.057, 30.536], [2.019, 6.016, 31.961], [7.979, 5.991, 33.248], [4.004, 7.976, 29.161], [5.994, 7.963, 30.58], [5.975, 2.005, 31.858], [4.034, 1.998, 33.237], [4.028, 4.012, 29.169], [5.979, 4.025, 30.554], [5.971, 5.987, 31.928], [4.006, 5.992, 33.276]]}, "run_times": ["r²SCAN+rVV10 relaxation of a strained layer in VASP, 2 runs (32 atoms): 1,557 to 2,381 s each on 16 vCPUs (AMD EPYC).", "r²SCAN and HSE06 levels of a strained layer in VASP, 2 runs (32 atoms): 1,933 to 4,188 s each on 16 vCPUs (AMD EPYC).", "r²SCAN levels of a strained layer, without and with spin–orbit coupling, in VASP, 2 runs (32 atoms): 454 to 790 s each on 16 vCPUs (AMD EPYC, Intel Xeon).", "r²SCAN relaxation of the superlattice in VASP (96 atoms): 1,294 s on 60 vCPUs (AMD EPYC)."]}